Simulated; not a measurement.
{"formula": "Ba3(VO)2(PO4)4", "space_group": "P-1", "property": "point defect", "of": {"defect": "C on O's site", "site": ["O", "2i", 0.0543, 0.4826, 0.1317]}, "method": {"name": "HSE06 supercell at one k-point, with the atoms held where r²SCAN left them after a search in PBEsol, and corrected for its size", "program": "VASP 6.6.1, with our DFT code for the band gap and the permittivities, and pydefect 0.10.1 for the correction"}, "notes": ["Only the nearest neighbours are listed, so longer bonds may be left out.", "The remaining notes are on the crystal's structure and ground state.", "The gap in r²SCAN is typically 20 to 30% too narrow, by our tests."], "caution": "Some of these results are doubtful; see the notes after them.", "values": {"host_band_gap_eV": 3.22, "stable_charges": [3, 2, 1, 0], "further_charges_may_be_stable": true, "transition_levels": [{"charges": "+3/+2", "above_valence_band_eV": 1.0, "below_conduction_band_eV": 2.22}, {"charges": "+2/+1", "above_valence_band_eV": 1.65, "below_conduction_band_eV": 1.57}, {"charges": "+1/0", "above_valence_band_eV": null, "below_conduction_band_eV": null}]}, "structure": {"cell": {"a": 4.747, "b": 8.826, "c": 9.494, "alpha": 89.07, "beta": 77.82, "gamma": 79.05}, "sites": [["Ba", "1a", 0, 0, 0], ["Ba", "2i", 0.421, 0.7863, 0.412], ["V", "2i", 0.2522, 0.5998, 0.7682], ["P", "2i", 0.1906, 0.6288, 0.1348], ["P", "2i", 0.2879, 0.1492, 0.2873], ["O", "2i", -0.0031, 0.7548, 0.2378], ["O", "2i", 0.0055, 0.2041, 0.2263], ["O", "2i", 0.0543, 0.4826, 0.1317], ["O", "2i", 0.2042, 0.1006, 0.4431], ["O", "2i", 0.2399, 0.5433, 0.6098], ["O", "2i", 0.2689, 0.6865, 0.9831], ["O", "2i", 0.4417, 0.2886, 0.2932], ["O", "2i", 0.4748, 0.575, 0.1959], ["O", "2i", 0.4717, 0.0162, 0.1895]], "relaxed_in": "r²SCAN", "starting_structure": "a guess, made by putting other elements into another crystal's structure, and relaxing or resizing it with learned potentials"}, "ground_state": {"method": "r²SCAN", "program": "our DFT code", "energy_above_hull_meV_per_atom": 0, "magnetic_order": "none"}, "notes_on_the_results": {"notes": ["Charges from +4 to −2 were calculated, in a supercell of 81 atoms whose images lie 10.8 Å apart. There, at one mean-value k-point, away from Γ, VASP relaxed 25 defect structures with PBEsol, and then, with r²SCAN, the best at each charge that the defect held. A relaxation stops, often at its first step in the second functional, once it is predicted to gain under 4 meV more in the first or 8 meV in the second, and that gain is counted. One that runs out of steps may have up to 50 meV left. The size correction (after Kumagai and Oba) uses a static permittivity of 8.5 to 15.4 by axis. Of three sites it is on the one that is lowest at a charge of −2, by 1.03 and 1.63 eV in PBEsol. Its other charges were started only there, and on another site its levels may differ. Of the nine sites that O has, only three were calculated.", "VASP then ran HSE06 on four of the defect's structures and on the perfect cell, with the atoms held. Those are the states that were stable in r²SCAN or might become so, and the hybrid hasn't tested any other charge. The valence-band top is the perfect cell's highest level, moved by r²SCAN's step from its k-point to the true top, and the gap of 3.2 eV is HSE06's by our DFT code.", "As the Fermi level rises through the gap, the defect's charge goes from +3 to +2, then +1, then 0. (+3/+2) lies 1.00 eV above the valence-band top and 2.22 eV below the conduction-band bottom. (+2/+1) lies 1.65 eV above the valence-band top and 1.57 eV below the conduction-band bottom. (+1/0) isn't settled: at a charge of 0, a further electron may well be held like the one before it, but this method can't show by how much. It isn't known whether the defect can turn negative.", "Counting from the valence-band top, the study from r²SCAN's energies, in the same gap, has (+3/+2) at 0.95 eV; (+2/+1) at 1.94 eV; (+1/0) not settled. That study's energy at a charge of +1 isn't plain r²SCAN's, whose self-interaction tends to spread a carrier. The trapped electron's energy is taken from its orbital, as calculated in the same structure without that carrier.", "At a charge of +1, with one unpaired electron and 86% of the atoms' spin on one V, it has 1 O at 1.23 Å and 1 V at 1.95 Å, where O had 1 P at 1.55 Å and 1 V at 1.83 Å (of which 1 P is now 1.85 Å away), and lies 1.0 Å off the site, and 2 O atoms have moved 0.6 to 0.7 Å off their sites. At a charge of +2, it has 1 O at 1.21 Å and 1 V at 2.02 Å, where O had 1 P at 1.55 Å and 1 V at 1.83 Å (of which 1 P is now 1.87 Å away), and lies 1.0 Å off the site, and 2 O atoms have moved 0.6 to 0.7 Å off their sites. At a charge of +3, with one unpaired electron and 84% of the atoms' spin on one V, it has 1 O at 1.16 Å, where O had 1 P at 1.55 Å and 1 V at 1.83 Å (of which 1 V is now 2.37 Å away and 1 P is now 1.97 Å away), and lies 1.3 Å off the site, and 2 O atoms have moved 0.7 to 0.8 Å off their sites.", "At a charge of +3, HSE06 leaves a force of 2.5 eV/Å, net of any in the perfect cell, on an atom, so that state might gain up to some tenths of an eV by relaxing. With self-interaction taken out, the study in r²SCAN traps an electron 1.28 eV from the conduction-band bottom, at a charge of +1. Methods can differ by half an eV or more on such a carrier, even on one structure.", "In the study in r²SCAN, the last hole at a charge of +3 is bound hardly more deeply, if at all, than one that traps itself in the perfect crystal, which gains 0.83 eV with its self-interaction avoided. So it may belong or pass to the host, and that charge may not be stable. In such a compound of V, HSE06's gap may be too wide as well as too narrow, and the levels' depths err with it."], "on_the_method": {"known_error": "Only two deep acceptors' levels were checked, which were 0.06 and 0.13 eV deeper than measured."}}, "run_times": {"this_property": ["Our DFT code, r²SCAN single point (27 atoms, 36 k-points): 8 s on 16 vCPUs (Intel Xeon).", "Our DFT code, HSE06 single point with band energies (27 atoms, 36 k-points, bands at 3 k-points): 7.8 min on 32 vCPUs (Intel Xeon).", "Our DFT code, r²SCAN single point with band energies (27 atoms, 63 k-points, bands at 4 k-points): 11 s on 16 vCPUs (Intel Xeon).", "Our DFT code, r²SCAN DFPT Γ-point phonons, permittivity and Born charges with their ground state (27 atoms, 48 k-points, further k-points of its own for the field's response): 2.3 min on 16 vCPUs (Intel Xeon).", "pydefect, finite-size charge corrections, 35 runs: 2 to 3 s each on 4 vCPUs, summing to 89 s.", "Its runs, timed or not, include those on the perfect crystal, and the semilocal search for the defect's structures."]}}